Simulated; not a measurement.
{"formula": "Sn15Os3O14", "space_group": "Cm", "property": "band gap", "method": {"name": "HSE06, without phonons or spin–orbit coupling, but for the values that name the coupling", "program": "dft", "known_error": "In our tests on 13 compounds of Ru, Rh or Os without moments, to which it gave under 2.3 eV, HSE06's gap was always wider than the measured one, by 0.35 eV on average."}, "notes": ["HSE06's band edges were sought on its k-mesh, at points where the ground state's bands lie at or near their edges, and where its own levels pointed to a narrower gap. So a place that symmetry doesn't fix is usually taken from those bands, and is only rough.", "The change that spin–orbit coupling makes to the gap is from HSE06 made self-consistent with it.", "Coordinates of k are in the reciprocal axes of the conventional cell."], "values": {"band_gap_eV": 2.45, "gap_type": "indirect", "valence_top_at": "near k = (0, 0.57, 0)", "conduction_bottom_at": "Γ", "least_direct_gap_eV": 2.57, "least_direct_gap_at": "Γ", "band_gap_with_spin_orbit_eV": 2.45, "least_direct_gap_with_spin_orbit_eV": 2.56}, "structure": {"cell": {"a": 12.456, "b": 7.128, "c": 13.013, "beta": 108.46}, "sites": [["Sn", "2a", 0, 0, 0], ["Sn", "2a", 0.0428, 0, 0.7043], ["Sn", "2a", 0.2351, 0, 0.2368], ["Sn", "2a", 0.4595, 0, 0.9481], ["Sn", "2a", 0.5696, 0, 0.7433], ["Sn", "2a", 0.6514, 0, 0.4674], ["Sn", "2a", 0.7065, 0, 0.2067], ["Sn", "4b", 0.225, 0.2402, 0.9637], ["Sn", "4b", 0.3026, 0.2579, 0.6997], ["Sn", "4b", 0.3915, 0.2595, 0.4726], ["Sn", "4b", 0.4657, 0.2371, 0.2146], ["Os", "2a", 0.2539, 0, 0.8194], ["Os", "2a", 0.4403, 0, 0.3577], ["Os", "2a", 0.845, 0, 0.0913], ["O", "2a", 0.1804, 0, 0.0689], ["O", "2a", 0.5144, 0, 0.1155], ["O", "2a", 0.6785, 0, 0.6517], ["O", "2a", 0.7799, 0, 0.3778], ["O", "2a", 0.8994, 0, 0.7551], ["O", "2a", 0.9783, 0, 0.5366], ["O", "4b", 0.0462, 0.2529, 0.9432], ["O", "4b", 0.1416, 0.2325, 0.2395], ["O", "4b", 0.2573, 0.2775, 0.533], ["O", "4b", 0.465, 0.214, 0.6581]], "relaxed_in": "r²SCAN", "starting_structure": "a measured one from the Crystallography Open Database"}, "ground_state": {"method": "r²SCAN", "program": "dft", "energy_above_hull_meV_per_atom": 0, "band_gap_eV": 1.97, "band_gap_with_spin_orbit_eV": 1.95, "magnetic_order": "none"}, "run_times": {"this_property": ["HSE06 single point with band energies (32 atoms, 24 k-points, bands at 5 k-points): 73 s on 32 vCPUs (AMD EPYC).", "HSE06 single point with band energies (32 atoms, 9 k-points, bands at 1 k-point): 31 s on 16 vCPUs (AMD EPYC).", "HSE06+SOC single point with band energies (32 atoms, 9 k-points, bands at 1 k-point): 2.7 min on 32 vCPUs (AMD EPYC).", "Together these used 2.2 vCPU-hours."]}}